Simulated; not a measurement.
{"formula": "BaSrAg2S2F2", "space_group": "P4mm", "property": "Pockels effect", "method": {"name": "r²SCAN perturbation theory for χ⁽²⁾, the Raman tensors, the Born charges and the vibrations at Γ, in a clamped cell at 0 K and at low optical frequency", "program": "The DFT code, with our own scripts for combining those by Veithen, Gonze and Ghosez's formula", "known_error": "In our tests on ten bulk crystals with gaps over 1.5 eV in r²SCAN, a main entry was typically 16% from the measured one and 0.6 to 1.3 times it, but three or four times off against films of AlN and GaN, and other entries were rougher."}, "notes": ["r is in Voigt's notation, with x, y and z along a, b and c. Symmetry gives the entries that aren't listed, and all change sign in the inverted crystal.", "Each largest value is over all polarisations of the light and directions of the field. The field's sense, which isn't given, is the one that makes r positive, and its parts' signs follow that.", "A field E changes the refractive index n by −n³rE/2.", "The remaining notes are on the crystal's structure and ground state.", "r²SCAN puts Cu's and Ag's filled d levels too high, so such a compound's gap is typically 0.6 to 1.1 eV too narrow, and can close."], "values": {"largest_r_pm_per_V": 1.09, "largest_n3r_pm_per_V": 10.7, "largest_n3r_over_the_permittivity_along_the_field_pm_per_V": 0.9, "of_the_largest_r": {"light_polarised": "along c", "field": "along c", "electrons_part_pm_per_V": -0.04, "ions_part_pm_per_V": 1.13, "clamped_permittivity_along_the_field": 11.9, "vibrations_that_give_most": [{"frequency_cm-1": 167, "part_pm_per_V": 0.98, "kinetic_energy": "68% on S, 13% on F and 12% on Ag"}, {"frequency_cm-1": 90, "part_pm_per_V": 0.43, "kinetic_energy": "47% on Ag, 30% on Ba and 16% on Sr"}, {"frequency_cm-1": 305, "part_pm_per_V": -0.29, "kinetic_energy": "75% on F and 17% on S"}]}, "of_the_largest_n3r": {"light_polarised": "at θ = 90° from z, at any φ", "field": "along c", "refractive_index": 2.242, "r_pm_per_V": 0.95, "electrons_part_pm_per_V": 0.27, "ions_part_pm_per_V": 0.68, "vibrations_that_give_most": [{"frequency_cm-1": 167, "part_pm_per_V": 0.39, "kinetic_energy": "68% on S, 13% on F and 12% on Ag"}, {"frequency_cm-1": 90, "part_pm_per_V": 0.17, "kinetic_energy": "47% on Ag, 30% on Ba and 16% on Sr"}]}, "r_pm_per_V": {"r33": -1.09, "r13": 0.95, "r51": -0.64}, "electrons_parts_pm_per_V": {"r33": 0.04, "r13": 0.27, "r51": 0.33}, "ions_parts_pm_per_V": {"r33": -1.13, "r13": 0.68, "r51": -0.97}, "refractive_indices_for_light_polarised": {"across c": 2.242, "along c": 2.009}}, "structure": {"cell": {"a": 4.155, "c": 9.253}, "sites": [["Ag", "2c", 0.5, 0, 0], ["Ba", "1a", 0, 0, 0.3447], ["Sr", "1b", 0.5, 0.5, 0.666], ["S", "1a", 0, 0, 0.8176], ["S", "1b", 0.5, 0.5, 0.1862], ["F", "2c", 0.5, 0, 0.5192]], "relaxed_in": "r²SCAN", "starting_structure": "a calculated one from the Open Quantum Materials Database"}, "ground_state": {"method": "r²SCAN", "program": "dft", "energy_above_hull_meV_per_atom": 6, "magnetic_order": "none"}, "notes_on_the_results": {"notes": ["The electrons' response keeps r²SCAN's own gap, which is about 1.8 eV on its k-mesh, though a mesh can miss the band edges. The cell is clamped, as above its acoustic resonances, so the part that a piezoelectric strain adds is left out.", "The ratio of n³r to the clamped permittivity along the field is largest for about the same light and field as n³r. That permittivity is 11.9."]}, "run_times": {"this_property": ["r²SCAN DFPT Raman tensors and χ⁽²⁾ with their ground state (8 atoms, 108 k-points, 256-point k-mesh for the density and further k-points of its own for the field's response): 4.2 min on 16 vCPUs (Intel Xeon).", "r²SCAN DFPT Γ-point phonons, permittivity and Born charges with their ground state (8 atoms, 100 k-points, further k-points of its own for the field's response): 49 s on 16 vCPUs (Intel Xeon).", "Together these used 81 vCPU-minutes."]}}